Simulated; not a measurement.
{"formula": "ScAl7N8", "space_group": "Cm", "property": "electric field gradients and quadrupole couplings", "method": {"name": "r²SCAN", "program": "dft", "known_error": "In our tests on 74 crystals, 83 quadrupole couplings of various elements lay typically 10% from the measured ones, and within 25% four times in five, though small ones can be far off."}, "notes": ["The gradients are for atoms at rest. Vzz is the tensor's principal value of largest size. A coupling is the size of eQVzz/h, for the isotope's tabulated quadrupole moment Q (Stone, IAEA, INDC(NDS)-0833, 2021). A site's number counts its element's sites in the structure's order.", "The remaining notes are on the crystal's structure and ground state.", "The gap in r²SCAN is typically 20 to 30% too narrow, by our tests."], "caution": "Some of these results are doubtful; see the notes after them.", "values": {"sites": {"Sc": {"Vzz_1e21_V_per_m2": 1.76, "asymmetry": 0.25, "isotope": "45Sc", "quadrupole_coupling_size_MHz": 9.35, "highest_NQR_line_MHz": 1.99}, "Al1": {"Vzz_1e21_V_per_m2": -0.38, "asymmetry": 0.38, "Vzz_axis": "at 33° to its shortest bond (to N)", "isotope": "27Al", "quadrupole_coupling_size_MHz": 1.36, "highest_NQR_line_MHz": 0.396}, "Al2": {"Vzz_1e21_V_per_m2": 1.34, "asymmetry": 0.28, "Vzz_axis": "at 82° to its shortest bond (to N)", "isotope": "27Al", "quadrupole_coupling_size_MHz": 4.76, "highest_NQR_line_MHz": 1.41}, "Al3": {"Vzz_1e21_V_per_m2": 0.39, "asymmetry": 0.96, "Vzz_axis": "at 16° to its shortest bond (to N)", "isotope": "27Al", "quadrupole_coupling_size_MHz": 1.37, "highest_NQR_line_MHz": 0.364}, "Al4": {"Vzz_1e21_V_per_m2": 0.91, "asymmetry": 0.64, "Vzz_axis": "at 88° to its shortest bond (to N)", "isotope": "27Al", "quadrupole_coupling_size_MHz": 3.21, "highest_NQR_line_MHz": 0.902}, "Al5": {"Vzz_1e21_V_per_m2": -0.49, "asymmetry": 0.53, "Vzz_axis": "at 75° to its shortest bond (to N)", "isotope": "27Al", "quadrupole_coupling_size_MHz": 1.74, "highest_NQR_line_MHz": 0.496}, "N1": {"Vzz_1e21_V_per_m2": -2.4, "asymmetry": 0.07, "isotope": "14N", "quadrupole_coupling_size_MHz": 1.19, "highest_NQR_line_MHz": 0.91}, "N2": {"Vzz_1e21_V_per_m2": -0.61, "asymmetry": 0.17, "isotope": "14N", "quadrupole_coupling_size_MHz": 0.302, "highest_NQR_line_MHz": 0.24}, "N3": {"Vzz_1e21_V_per_m2": 0.4, "asymmetry": 0.46, "isotope": "14N", "quadrupole_coupling_size_MHz": 0.199, "highest_NQR_line_MHz": 0.172}, "N4": {"Vzz_1e21_V_per_m2": -2.65, "asymmetry": 0.11, "isotope": "14N", "quadrupole_coupling_size_MHz": 1.31, "highest_NQR_line_MHz": 1.02}, "N5": {"Vzz_1e21_V_per_m2": -2.64, "asymmetry": 0.21, "isotope": "14N", "quadrupole_coupling_size_MHz": 1.3, "highest_NQR_line_MHz": 1.05}, "N6": {"Vzz_1e21_V_per_m2": -0.52, "asymmetry": 0.57, "isotope": "14N", "quadrupole_coupling_size_MHz": 0.255, "highest_NQR_line_MHz": 0.228}}}, "structure": {"cell": {"a": 10.037, "b": 6.321, "c": 7.426, "beta": 132.42}, "sites": [["Sc", "2a", 0, 0, 0], ["Al", "2a", 0.0914, 0, 0.6677], ["Al", "2a", 0.5068, 0, 0.0055], ["Al", "2a", 0.5827, 0, 0.6645], ["Al", "4b", 0.2544, 0.253, 0.5017], ["Al", "4b", 0.3413, 0.2476, 0.1728], ["N", "2a", 0.2063, 0, 1.0004], ["N", "2a", 0.2828, 0, 0.6683], ["N", "2a", 0.7004, 0, 0.0034], ["N", "2a", 0.762, 0, 0.6476], ["N", "4b", 0.0329, 0.2643, 0.1804], ["N", "4b", 0.4455, 0.2523, 0.5033]], "relaxed_in": "r²SCAN", "starting_structure": "an ordered model of a disordered alloy, made by putting other elements into a structure from the Materials Project or the Crystallography Open Database and relaxing it with the learned potential PET-OMat"}, "ground_state": {"method": "r²SCAN", "program": "dft", "energy_above_hull_meV_per_atom": 84, "magnetic_order": "none"}, "notes_on_the_results": {"notes": ["By Löwdin's projections, Al2's p orbital along the axis of Vzz holds 0.43 electrons, and the two across it 0.46 each on average; Al4's p orbital along the axis of Vzz holds 0.44 electrons, and the two across it 0.46 each on average; Al5's p orbital along the axis of Vzz holds 0.45 electrons, and the two across it 0.45 each on average. These counts move charge from anions to cations, so they compare only between sites with like neighbours, and to about 0.03 electron. In our tests an imbalance of under 0.2 electron followed the gradient poorly.", "Where the asymmetry is near 1, Vzz's sign and axis say little."]}, "run_times": {"this_property": ["r²SCAN single point with electric field gradients (16 atoms, 245 k-points): 7 s on 16 vCPUs (AMD EPYC).", "r²SCAN single point (16 atoms, 245 k-points): 8 s on 16 vCPUs (AMD EPYC).", "Together these used 4.0 vCPU-minutes."]}}